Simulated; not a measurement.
{"formula": "Ni3Pt4", "space_group": "R3", "property": "Bader charges", "method": {"name": "r²SCAN, with Bader's analysis of the density", "program": "our DFT code", "known_error": "In our tests on over 100 crystals, our DFT code's and VASP's mean charges of an element differed by 0.01 e in the median, and by about 0.3 e at most, in perchlorates, where our DFT code's match a calculation with all the electrons."}, "notes": ["A Bader charge is not an oxidation state: in a salt it's usually smaller, and in an alloy it also counts how the atoms share the space.", "Our own script averages the atoms' charges, and gives any maximum of the density on a bond between two like atoms of a non-metal or metalloid to those atoms.", "Electrons between the atoms, as in an electride, count as an atom's unless the density has a maximum there.", "The values leave out spin–orbit coupling.", "The remaining notes are on the crystal's structure and ground state.", "r²SCAN can give a metal moments that are too large, or that the real one lacks, and can choose the wrong order."], "structure": {"cell": {"a": 7.074, "c": 6.581}, "sites": [["Ni", "9b", 0.0479, 0.2365, 0], ["Pt", "3a", 0, 0, 0.3213], ["Pt", "9b", 0.138, 0.7096, 0.3382]], "relaxed_in": "r²SCAN", "starting_structure": "a calculated one from the Alexandria database"}, "values": {"mean_charges_e": {"Ni": 0.41, "Pt": -0.31}, "mean_basin_volumes_Å3": {"Ni": 10.3, "Pt": 16.1}}, "ground_state": {"method": "r²SCAN", "program": "our DFT code", "energy_above_hull_meV_per_atom": 47, "magnetic_order": "ferromagnetic"}, "run_times": {"this_property": ["Our DFT code, r²SCAN single point with Bader charges (7 atoms, 1,008 k-points, spin-polarised): 3.2 min on 16 vCPUs (AMD EPYC)."]}}